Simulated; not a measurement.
{"formula": "Ga4SnSb2Se", "space_group": "I-42m", "property": "second-order optical susceptibility", "method": {"name": "r²SCAN perturbation theory to third order, for the electrons at low frequency with the ions held, on the structure from r²SCAN+rVV10", "program": "The DFT code, with our own scripts for the figures over directions", "known_error": "The error of these figures isn't known, since our tests against measurement counted no such run."}, "notes": ["The response has local fields but no excitons, and keeps r²SCAN's own gap, which is about 0.4 eV on its k-mesh, though a mesh can miss the band edges.", "A direction in square brackets is a lattice vector's.", "If spin–orbit coupling, which this response leaves out, makes the real gap narrower than r²SCAN's is without it, the electrons' response is probably larger, and if it closes or inverts the gap these values don't hold.", "The remaining notes are on the crystal's structure and ground state.", "The ground state's two gaps alone don't show whether spin–orbit coupling has inverted the bands.", "With spin–orbit coupling a gap in r²SCAN+rVV10 is usually too narrow, unless the bands are inverted, so it needn't be nearer the real one than the gap without."], "caution": "Some of these results are doubtful; see the notes after them.", "structure": {"cell": {"a": 6.032, "c": 12.081}, "sites": [["Ga", "8i", 0.2473, 0.2473, 0.3778], ["Sn", "2a", 0, 0, 0], ["Sb", "4d", 0, 0.5, 0.25], ["Se", "2b", 0, 0, 0.5]], "relaxed_in": "r²SCAN+rVV10", "starting_structure": "a calculated one from the Alexandria database"}, "values": {"powder_d_pm_per_V": null, "largest_d_with_pump_and_harmonic_polarised_alike_pm_per_V": null}, "ground_state": {"method": "r²SCAN+rVV10", "program": "dft", "energy_above_hull_meV_per_atom": 47, "magnetic_order": "none"}, "notes_on_the_results": {"notes": ["This run failed a check, so its figures are only in these notes, as calculated, and aren't given as values. In r²SCAN+rVV10 the least direct gap is only 0.35 eV, under our limit of 0.7 eV, below which a response of third order depends strongly on the gap, and may not be converged.", "d = χ⁽²⁾/2 in pm/V, with x, y and z along a, b and c: d₁₄ = +409, and symmetry gives the rest.", "Kurtz and Perry's root mean square over orientations, as for a powder, is 346 pm/V. With the pump and its harmonic polarised alike, d reaches 473 pm/V, along [221].", "The electrons' refractive index at low frequency is 3.898 for light polarised across c and 4.007 along it. Miller's ratio, the powder's d over the cube of the mean susceptibility of 14.5, is 0.114 pm/V. The run bounds its own numerical error at 0.15 pm/V in an entry of d.", "The remaining notes are on the crystal's structure and ground state.", "In r²SCAN+rVV10, a gap as narrow as this crystal's is often half the real one, or less."]}, "run_times": {"this_property": ["r²SCAN DFPT Raman tensors and χ⁽²⁾ with their ground state (8 atoms, 4×4×4 k-mesh, 9×9×9 k-mesh for the density and further k-points of its own for the field's response): 35 min on 16 vCPUs (AMD EPYC)."]}}